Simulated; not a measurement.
{"formula": "Mg2Zr3TaN6", "space_group": "C2/m", "property": "electric field gradients and quadrupole couplings", "method": {"name": "r²SCAN", "program": "dft", "known_error": "In our tests on 74 crystals, 83 quadrupole couplings of various elements lay typically 10% from the measured ones, and within 25% four times in five, though small ones can be far off."}, "notes": ["The gradients are for atoms at rest. Vzz is the tensor's principal value of largest size. A coupling is the size of eQVzz/h, for the isotope's tabulated quadrupole moment Q (Stone, IAEA, INDC(NDS)-0833, 2021). A site's number counts its element's sites in the structure's order.", "Spin–orbit coupling is left out, which can move the gradients at and beside Ta. In our tests it moved some heavy elements' by next to nothing, and Bi's in Bi₂Se₃ by over half."], "caution": "Some of these results are doubtful; see the notes after them.", "values": {"sites": {"Mg": {"Vzz_1e21_V_per_m2": 0.1, "asymmetry": 0.99, "isotope": "25Mg", "quadrupole_coupling_size_MHz": 0.504, "highest_NQR_line_MHz": 0.134}, "Zr1": {"Vzz_1e21_V_per_m2": 4.55, "asymmetry": 0.0, "isotope": "91Zr", "quadrupole_coupling_size_MHz": 19.4, "highest_NQR_line_MHz": 5.81}, "Zr2": {"Vzz_1e21_V_per_m2": -1.5, "asymmetry": 0.46, "isotope": "91Zr", "quadrupole_coupling_size_MHz": 6.4, "highest_NQR_line_MHz": 1.85}, "Ta": {"Vzz_1e21_V_per_m2": 7.49, "asymmetry": 0.76, "isotope": "181Ta", "quadrupole_coupling_size_MHz": 574, "highest_NQR_line_MHz": 115}, "N1": {"Vzz_1e21_V_per_m2": 0.26, "asymmetry": 0.07, "Vzz_axis": "along its bonds to Ta and Zr", "isotope": "14N", "quadrupole_coupling_size_MHz": 0.127, "highest_NQR_line_MHz": 0.098}, "N2": {"Vzz_1e21_V_per_m2": 0.2, "asymmetry": 0.34, "Vzz_axis": "at 86° to its shortest bond (to Ta)", "isotope": "14N", "quadrupole_coupling_size_MHz": 0.099, "highest_NQR_line_MHz": 0.083}}}, "structure": {"cell": {"a": 5.497, "b": 9.517, "c": 5.454, "beta": 109.68}, "sites": [["Mg", "4g", 0, 0.1663, 0], ["Zr", "2c", 0, 0, 0.5], ["Zr", "4h", 0, 0.3288, 0.5], ["Ta", "2b", 0, 0.5, 0], ["N", "4i", 0.2556, 0, 0.2461], ["N", "8j", 0.2434, 0.3363, 0.2392]], "relaxed_in": "r²SCAN", "starting_structure": "a calculated one from the Alexandria database"}, "ground_state": {"method": "r²SCAN", "program": "dft", "energy_above_hull_meV_per_atom": 69, "magnetic_order": "none"}, "notes_on_the_results": {"notes": ["By Löwdin's projections, N1's p orbital along the axis of Vzz holds 1.45 electrons, and the two across it 1.50 each on average; N2's p orbital along the axis of Vzz holds 1.49 electrons, and the two across it 1.48 each on average. These counts move charge from anions to cations, so they compare only between sites with like neighbours, and to about 0.03 electron. In our tests an imbalance of under 0.2 electron followed the gradient poorly.", "At Mg, Zr1, Zr2 and Ta, a coarser mesh of k-points may change the gradient by up to a quarter, or by 0.04 × 10²¹ V/m² where it is small.", "Where the asymmetry is near 1, Vzz's sign and axis say little."]}, "run_times": {"this_property": ["r²SCAN single point with electric field gradients, 2 runs (12 atoms): 13 s (9×9×9 k-mesh) and 16 s (1,584 k-points) on 16 vCPUs (AMD EPYC).", "r²SCAN single point (12 atoms, 9×9×9 k-mesh): 14 s on 16 vCPUs (AMD EPYC).", "Together these used 11 vCPU-minutes."]}}